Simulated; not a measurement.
{"formula": "NiCo2S4", "space_group": "Fd-3m", "property": "optical response and colour of a metal", "method": {"name": "r²SCAN", "program": "dft", "known_error": "In our tests on 21 metals, its reflectance near 633 nm missed the measured one by 4 percentage points in the median, but by 19 to 28 in copper, TiN and AuAl₂, and in an earlier test by 38 in VN."}, "notes": ["The spectrum is that of independent particles, without local fields or spin–orbit coupling. The free electrons' damping isn't calculated, but taken as 0.1 eV. The transitions between bands are smeared by 0.1 eV, and their lifetimes, which would smooth peaks and dips, are left out.", "A reflectance is a flat surface's at normal incidence, and the colour is that of its mirror reflection in daylight. They and ε are means over polarisations. The film is free-standing and has that mean ε, and the sunlight is AM1.5G. The sphere is far smaller than the wavelength, and a value for a range is a mean over photon energy.", "The lowest plasmon is taken as the first energy at which ε₁ rises through zero with an ε₂ under 2, or under 5 if that zero is sharp. The strongest peak of energy loss can lie far higher. Over 8 eV ε₁ often grazes zero, so the plasmon can be many eV wide, and another zero could have counted. Its energy hasn't been tested against measurement."], "values": {"unscreened_plasma_energy_of_free_electrons_eV": 2.73, "lowest_plasmon_eV": 22.47, "interband_onset_eV": null, "reflectance_percent": {"450 nm": 45, "550 nm": 53, "633 nm": 50, "650 nm": 50}, "permittivity_at_633_nm": {"ε1": 6.7, "ε2": 20}, "interband_ε2": {"0.5 eV": 51, "0.75 eV": 15, "1 eV": 6.4, "1.25 eV": 8.1, "1.5 eV": 16, "2 eV": 20, "3 eV": 11, "5 eV": 3.9}, "colour_CIELAB": {"L*": 78, "a*": -5, "b*": 6, "C*": 8}, "sunlight_absorbed_by_an_opaque_piece_percent": 50, "daylight_through_a_10_nm_film_percent": 22, "absorption_of_a_small_sphere_in_water_um2_per_um3": {"400 to 700 nm": 17, "700 to 1350 nm": 6.5}, "mean_interband_ε2_from_800_to_2500_nm": 15}, "structure": {"origin_choice": 2, "cell": {"a": 9.299}, "sites": [["Ni", "8a", 0.125, 0.125, 0.125], ["Co", "16d", 0.5, 0.5, 0.5], ["S", "32e", 0.259, 0.259, 0.259]], "relaxed_in": "r²SCAN", "starting_structure": "a calculated one from the Materials Project"}, "ground_state": {"method": "r²SCAN", "program": "dft", "energy_above_hull_meV_per_atom": 0, "magnetic_order": "none"}, "notes_on_the_results": {"notes": ["The DFT code found the electrons' ground state again for the spectrum, with its own PAW datasets, at the structure that an earlier build had relaxed. The spectrum's ε₁ includes, at each photon energy, the part from the empty bands above those that are summed, and from the atoms' cores where their datasets allow that.", "The mean ε₁ first rises through zero at 1.05 eV, but with an ε₂ of 6.3 that is too damped to count as a plasmon. The lowest zero that is sharp, or has little loss, is the plasmon at 22.47 eV.", "Up to 8 eV, the mean ε₂ of the transitions between bands has local peaks of 22 at 2.1 eV and 7.1 at 5.9 eV. It is already over 1 at 0.3 eV, the lowest energy that is looked at, so no onset is given. A clear window, in which it stays under 1 just above the plasmon, is looked for only where the plasmon lies under 5 eV.", "Between 0.5 and 5 eV, a small sphere of it in water absorbs with its most prominent peak at 4.56 eV, where its cross-section for each volume is 80 μm² per μm³ and ε is −1.3 + 5.1i. The sphere's plasmon needs ε₁ near −3.5 and a small ε₂."]}, "run_times": {"this_property": ["r²SCAN single point with independent-particle optics (14 atoms, 7×7×7 k-mesh, 93 empty bands, k·p interpolation between the k-points): 15 s on 16 vCPUs (Intel Xeon)."]}}